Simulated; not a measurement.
{"formula": "In2As", "space_group": "P-3m1", "property": "Bader charges", "method": {"name": "r²SCAN+rVV10, with Bader's analysis of the density", "program": "our DFT code", "known_error": "In our tests on over 100 crystals, our DFT code's and VASP's mean charges of an element differed by 0.01 e in the median, and by about 0.3 e at most, in perchlorates, where our DFT code's match a calculation with all the electrons."}, "notes": ["A Bader charge is not an oxidation state: in a salt it's usually smaller, and in an alloy it also counts how the atoms share the space.", "Our own script averages the atoms' charges, and gives any maximum of the density on a bond between two like atoms of a non-metal or metalloid to those atoms.", "Electrons between the atoms, as in an electride, count as an atom's unless the density has a maximum there."], "values": {"mean_charges_e": {"In": 0.47, "As": -0.94}, "mean_basin_volumes_Å3": {"In": 23.8, "As": 27.1}}, "structure": {"cell": {"a": 4.058, "c": 5.235}, "sites": [["In", "2d", "1/3", "2/3", 0.2969], ["As", "1a", 0, 0, 0]], "relaxed_in": "r²SCAN+rVV10", "starting_structure": "a calculated one from the Alexandria database"}, "ground_state": {"method": "r²SCAN+rVV10", "program": "our DFT code", "energy_above_hull_meV_per_atom": 68, "magnetic_order": "none"}, "run_times": {"this_property": ["Our DFT code, r²SCAN+rVV10 single point with Bader charges (3 atoms, 3,328 k-points): 17 s on 4 vCPUs (AMD EPYC)."]}}